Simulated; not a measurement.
{"formula": "Ca5In4Al", "space_group": "P4/mmm", "property": "plasma frequency and Fermi velocity", "method": {"name": "r²SCAN", "program": "The DFT code and BoltzTraP2 26.3.1", "known_error": "In our tests on 28 metals, its plasma frequencies missed the measured ones by 13% in the median and were mostly too high, most of all in the magnets Fe and FeSn, at 1.7 and 2.6 times the measured."}, "notes": ["BoltzTraP2 interpolated the bands from 210 irreducible k-points. The sums over the Fermi surface are at 300 K, without spin–orbit coupling. The plasma frequency is Drude's, unscreened. All electrons are taken to have one mean free path λ, which isn't calculated. Correlations that make electrons heavier are left out."], "values": {"plasma_frequency_eV": 5.83, "rms_fermi_velocity_1e5_m_per_s": 9.38, "resistivity_times_mean_free_path_1e-16_ohm_m2": 14.0, "lowest_plasma_frequency_eV": 5.64, "highest_plasma_frequency_eV": 5.92, "resistivity_times_mean_free_path_along_best_axis_1e-16_ohm_m2": 13.1, "resistivity_times_mean_free_path_along_worst_axis_1e-16_ohm_m2": 16.2}, "structure": {"cell": {"a": 3.807, "c": 19.157}, "sites": [["Ca", "1a", 0, 0, 0], ["Ca", "2g", 0, 0, 0.2032], ["Ca", "2g", 0, 0, 0.4051], ["In", "2h", 0.5, 0.5, 0.101], ["In", "2h", 0.5, 0.5, 0.3055], ["Al", "1d", 0.5, 0.5, 0.5]], "relaxed_in": "r²SCAN", "starting_structure": "a calculated one from the Alexandria database"}, "ground_state": {"method": "r²SCAN", "program": "dft", "energy_above_hull_meV_per_atom": 32, "magnetic_order": "none"}, "notes_on_the_results": {"notes": ["The plasma frequency is 5.92 eV in the ab plane and 5.64 along c, with a root mean square of 5.83. On their own k-mesh, these sums have 0.41 states per eV and atom at the Fermi level.", "The resistivity times λ is 13.1 × 10⁻¹⁶ Ω m² in the ab plane and 16.2 along c, with a harmonic mean of 14.0."]}, "run_times": {"this_property": ["r²SCAN single point with band energies (10 atoms, 162 k-points, bands at 44 k-points): 15 s on 4 vCPUs (AMD EPYC).", "r²SCAN single point with band energies, 4 runs (10 atoms, 162 k-points): from 14 s (bands at 98 k-points) to 29 s (bands at 320 k-points) on 16 vCPUs (AMD EPYC), summing to 83 s.", "BoltzTraP2, band interpolation and Boltzmann transport, 3 runs (10 atoms, 10 bands): from 17 s (44 irreducible k-points) to 26 s (210 irreducible k-points) on 4 vCPUs (Intel Xeon), summing to 60 s.", "Together these used 27 vCPU-minutes."]}}